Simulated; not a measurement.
{"series": "Cd on Zn in ZnO", "what_changes": "the dopant's concentration, and with it the shape of its ordered array", "about": "These values are gathered from the members' own records, and the series may have further members that aren't given here. A pair of members is compared in the methods that have both. The methods disagree on it if two put it in opposite orders, each by more than any stated margin, and it's otherwise too close to tell if one is within that margin. Signs are counted likewise. A percentage is null where the mean size is within the margin. Agreement between methods doesn't show that they're right.", "quantities": [{"quantity": "free electrons for each dopant, with holes negative", "methods_and_checks": ["Plane-wave PAW calculations in VASP 6.6.1 (our patched build) of ordered supercells with the undoped lattice, on r²SCAN's structures (with rVV10 in a layered host), with no spin–orbit coupling. Our own script unfolds their bands onto the host's."], "members": [{"member": "1.39% of the Zn sites (5.9×10²⁰ cm⁻³)", "r²SCAN": 0.0, "TASK": 0.0, "LAK": 0.0}, {"member": "2.78% of the Zn sites (1.2×10²¹ cm⁻³)", "HSE06": 0.0, "r²SCAN": 0.0, "TASK": 0.0, "LAK": 0.0}, {"member": "6.25% of the Zn sites (2.6×10²¹ cm⁻³)", "HSE06": 0.0, "r²SCAN": 0.0, "TASK": 0.0, "LAK": 0.0}], "agreement": {"margin": 0.15, "all methods": {"on_each_member's_sign": {"agree": 0, "disagree": 0, "too_close_to_tell": 3}, "on_each_pair's_order": {"agree": 0, "disagree": 0, "too_close_to_tell": 3}}, "TASK against r²SCAN": {"on_each_member's_sign": {"agree": 0, "disagree": 0, "too_close_to_tell": 3}, "on_each_pair's_order": {"agree": 0, "disagree": 0, "too_close_to_tell": 3}, "mean_difference": 0.0, "mean_absolute_difference_as_percent_of_the_mean_size": null, "mean_absolute_difference_in_changes_between_members_as_percent_of_their_mean_size": null}, "LAK against r²SCAN": {"on_each_member's_sign": {"agree": 0, "disagree": 0, "too_close_to_tell": 3}, "on_each_pair's_order": {"agree": 0, "disagree": 0, "too_close_to_tell": 3}, "mean_difference": 0.0, "mean_absolute_difference_as_percent_of_the_mean_size": null, "mean_absolute_difference_in_changes_between_members_as_percent_of_their_mean_size": null}, "HSE06 against r²SCAN": {"on_each_member's_sign": {"agree": 0, "disagree": 0, "too_close_to_tell": 2}, "on_each_pair's_order": {"agree": 0, "disagree": 0, "too_close_to_tell": 1}, "mean_difference": 0.0, "mean_absolute_difference_as_percent_of_the_mean_size": null, "mean_absolute_difference_in_changes_between_members_as_percent_of_their_mean_size": null}}}, {"quantity": "the gap between the cell's own filled and empty bands, at the undoped lattice, in eV", "methods_and_checks": ["Plane-wave PAW calculations in VASP 6.6.1 (our patched build) of ordered supercells with the undoped lattice, on r²SCAN's structures (with rVV10 in a layered host), with no spin–orbit coupling. Our own script unfolds their bands onto the host's. It's over the k-points that were run, and counts the dopant's own bands. It's negative where they overlap, and isn't given where the carriers are clearly free or a band is partly filled."], "members": [{"member": "1.39% of the Zn sites (5.9×10²⁰ cm⁻³)", "r²SCAN": 1.208, "TASK": 2.037, "LAK": 1.438}, {"member": "2.78% of the Zn sites (1.2×10²¹ cm⁻³)", "HSE06": 2.456, "r²SCAN": 1.183, "TASK": 2.008, "LAK": 1.415}, {"member": "6.25% of the Zn sites (2.6×10²¹ cm⁻³)", "HSE06": 2.373, "r²SCAN": 1.115, "TASK": 1.925, "LAK": 1.347}], "agreement": {"margin": 0.01, "all methods": {"on_each_member's_sign": {"agree": 3, "disagree": 0}, "on_each_pair's_order": {"agree": 3, "disagree": 0}}, "TASK against r²SCAN": {"on_each_member's_sign": {"agree": 3, "disagree": 0}, "on_each_pair's_order": {"agree": 3, "disagree": 0}, "mean_difference": 0.821, "mean_absolute_difference_as_percent_of_the_mean_size": 70.3, "mean_absolute_difference_in_changes_between_members_as_percent_of_their_mean_size": 20.4}, "LAK against r²SCAN": {"on_each_member's_sign": {"agree": 3, "disagree": 0}, "on_each_pair's_order": {"agree": 3, "disagree": 0}, "mean_difference": 0.231, "mean_absolute_difference_as_percent_of_the_mean_size": 19.8, "mean_absolute_difference_in_changes_between_members_as_percent_of_their_mean_size": 2.2}, "HSE06 against r²SCAN": {"on_each_member's_sign": {"agree": 2, "disagree": 0}, "on_each_pair's_order": {"agree": 1, "disagree": 0}, "mean_difference": 1.27, "mean_absolute_difference_as_percent_of_the_mean_size": 110.1, "mean_absolute_difference_in_changes_between_members_as_percent_of_their_mean_size": 22.1}}}, {"quantity": "the change in the gap between the host's band edges, at the undoped lattice, in eV", "methods_and_checks": ["Plane-wave PAW calculations in VASP 6.6.1 (our patched build) of ordered supercells with the undoped lattice, on r²SCAN's structures (with rVV10 in a layered host), with no spin–orbit coupling. Our own script unfolds their bands onto the host's. None of these functionals has the carriers' dynamical screening, which narrows a real doped crystal's gap, and only the hybrid has part of their exchange. The gap's narrowing by carriers missed our check: for Si in β-Ga₂O₃ and Zn in GaAs, HSE06 gave only about 12% of that inferred from measurements, and the meta-GGAs about 5%. For 11 isovalent dopants in tetrahedral hosts and In₂O₃, HSE06's change of gap, with the lattice free, always had the measured sign, and a median error of 0.02 eV, or 18% (15 to 34% in the meta-GGAs). It missed our check on the differences between one host's dopants. The array's shape matters. For 147 dopants in two shapes of cell, scaled to one concentration, r²SCAN's change of gap differed by a median of 0.012 eV (28% of it), and for one in ten by over 0.04 eV, or more than its own size. The edges are the host's own, at Γ and at Γ, and each is the mean of any states that the dopant splits, at one k-point of the cell. Its own states, a split-off one or another valley may lie further into the gap."], "members": [{"member": "1.39% of the Zn sites (5.9×10²⁰ cm⁻³)", "r²SCAN": -0.023, "TASK": -0.027, "LAK": -0.023}, {"member": "2.78% of the Zn sites (1.2×10²¹ cm⁻³)", "HSE06": -0.058, "r²SCAN": -0.05, "TASK": -0.06, "LAK": -0.049}, {"member": "6.25% of the Zn sites (2.6×10²¹ cm⁻³)", "HSE06": -0.141, "r²SCAN": -0.118, "TASK": -0.143, "LAK": -0.118}], "agreement": {"margin": 0.01, "all methods": {"on_each_member's_sign": {"agree": 3, "disagree": 0}, "on_each_pair's_order": {"agree": 3, "disagree": 0}}, "TASK against r²SCAN": {"on_each_member's_sign": {"agree": 3, "disagree": 0}, "on_each_pair's_order": {"agree": 3, "disagree": 0}, "mean_difference": -0.013, "mean_absolute_difference_as_percent_of_the_mean_size": 20.4, "mean_absolute_difference_in_changes_between_members_as_percent_of_their_mean_size": 22.1}, "LAK against r²SCAN": {"on_each_member's_sign": {"agree": 3, "disagree": 0}, "on_each_pair's_order": {"agree": 3, "disagree": 0}, "mean_difference": 0.000333, "mean_absolute_difference_as_percent_of_the_mean_size": 0.5, "mean_absolute_difference_in_changes_between_members_as_percent_of_their_mean_size": 1.1}, "HSE06 against r²SCAN": {"on_each_member's_sign": {"agree": 2, "disagree": 0}, "on_each_pair's_order": {"agree": 1, "disagree": 0}, "mean_difference": -0.0155, "mean_absolute_difference_as_percent_of_the_mean_size": 18.5, "mean_absolute_difference_in_changes_between_members_as_percent_of_their_mean_size": 22.1}}}, {"quantity": "the change in the gap once the lattice is free, in eV", "methods_and_checks": ["Plane-wave PAW calculations in VASP 6.6.1 (our patched build) of ordered supercells with the undoped lattice, on r²SCAN's structures (with rVV10 in a layered host), with no spin–orbit coupling. Our own script unfolds their bands onto the host's. None of these functionals has the carriers' dynamical screening, which narrows a real doped crystal's gap, and only the hybrid has part of their exchange. The gap's narrowing by carriers missed our check: for Si in β-Ga₂O₃ and Zn in GaAs, HSE06 gave only about 12% of that inferred from measurements, and the meta-GGAs about 5%. For 11 isovalent dopants in tetrahedral hosts and In₂O₃, HSE06's change of gap, with the lattice free, always had the measured sign, and a median error of 0.02 eV, or 18% (15 to 34% in the meta-GGAs). It missed our check on the differences between one host's dopants. The array's shape matters. For 147 dopants in two shapes of cell, scaled to one concentration, r²SCAN's change of gap differed by a median of 0.012 eV (28% of it), and for one in ten by over 0.04 eV, or more than its own size. The edges are the host's own, at Γ and at Γ, and each is the mean of any states that the dopant splits, at one k-point of the cell. Its own states, a split-off one or another valley may lie further into the gap. To that is added the undoped host's change of gap, in r²SCAN, under the strain that would free the doped cell."], "members": [{"member": "1.39% of the Zn sites (5.9×10²⁰ cm⁻³)", "r²SCAN": -0.029, "TASK": -0.033, "LAK": -0.029}, {"member": "2.78% of the Zn sites (1.2×10²¹ cm⁻³)", "HSE06": -0.07, "r²SCAN": -0.062, "TASK": -0.073, "LAK": -0.062}, {"member": "6.25% of the Zn sites (2.6×10²¹ cm⁻³)", "HSE06": -0.172, "r²SCAN": -0.149, "TASK": -0.174, "LAK": -0.149}], "agreement": {"margin": 0.01, "all methods": {"on_each_member's_sign": {"agree": 3, "disagree": 0}, "on_each_pair's_order": {"agree": 3, "disagree": 0}}, "TASK against r²SCAN": {"on_each_member's_sign": {"agree": 3, "disagree": 0}, "on_each_pair's_order": {"agree": 3, "disagree": 0}, "mean_difference": -0.0133, "mean_absolute_difference_as_percent_of_the_mean_size": 16.7, "mean_absolute_difference_in_changes_between_members_as_percent_of_their_mean_size": 17.5}, "LAK against r²SCAN": {"on_each_member's_sign": {"agree": 3, "disagree": 0}, "on_each_pair's_order": {"agree": 3, "disagree": 0}, "mean_difference": 0.0, "mean_absolute_difference_as_percent_of_the_mean_size": 0.0, "mean_absolute_difference_in_changes_between_members_as_percent_of_their_mean_size": 0.0}, "HSE06 against r²SCAN": {"on_each_member's_sign": {"agree": 2, "disagree": 0}, "on_each_pair's_order": {"agree": 1, "disagree": 0}, "mean_difference": -0.0155, "mean_absolute_difference_as_percent_of_the_mean_size": 14.7, "mean_absolute_difference_in_changes_between_members_as_percent_of_their_mean_size": 17.2}}}, {"quantity": "the lattice's mean linear strain over the dopants' density, in Å³", "methods_and_checks": ["r²SCAN in VASP 6.6.1 (our patched build): the stress of an ordered supercell, relaxed at the undoped lattice, over the host's stiffness. Against measured lattices, for 17 dopants in Si, Ge, diamond, GaAs, GaSb and two oxides, the median error in the strain over the dopants' density was 0.25 Å³, or 9%, with every sign right, which passed our check. In those oxides, Nb's in SrTiO₃ was 1% too large, and Sn's in In₂O₃ 37% too small. It has no layered host."], "members": [{"member": "1.39% of the Zn sites (5.9×10²⁰ cm⁻³)", "r²SCAN": 2.42}, {"member": "2.78% of the Zn sites (1.2×10²¹ cm⁻³)", "r²SCAN": 2.48}, {"member": "6.25% of the Zn sites (2.6×10²¹ cm⁻³)", "r²SCAN": 2.55}]}]}